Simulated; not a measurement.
{"formula": "LaCeMn2Sb2O2", "space_group": "P4mm", "property": "Mössbauer parameters", "of": {"nucleus": "121Sb"}, "method": {"name": "r²SCAN", "program": "dft", "known_error": "In our tests its isomer shifts missed 16 measured ones by 0.5 mm/s on average, and its quadrupole couplings missed 83 measured ones of various elements, three of them Sb's, by 10% in the median."}, "notes": ["The parameters are for atoms at rest. Velocities are for the γ ray of 37.13 keV. The coupling is eQVzz, for the ground level's tabulated quadrupole moment Q of −543 mb (Stone, IAEA, INDC(NDS)-0833, 2021). A site's number counts its element's sites in the structure's order.", "The hyperfine field rests on the calculated magnetic order, leaves out its orbital and dipolar parts, and isn't given as a value. At Sb in Pd₂MnSb it was 15% too large (Phys. Rev. C 13, OSTI 7362589).", "The isomer shift is against InSb, from the density at the nucleus by a straight line that is fitted to the measured shifts of 16 sites. In our tests that line put InSb itself at +0.47 mm/s, and not at zero. How well it ranks similar crystals hasn't been tested.", "Spin–orbit coupling is left out, which can move the gradients at and beside Ce and Sb. In our tests it moved some heavy elements' by next to nothing, and Bi's in Bi₂Se₃ by over half.", "The gradients are those of the magnetic state, whose order, uneven filling of the orbitals or slight distortion can give a site a gradient or an asymmetry that the structure's symmetry forbids.", "The remaining notes are on the crystal's structure and ground state.", "r²SCAN leaves the 4f electron of trivalent Ce at the Fermi level, which can make an insulator a metal. A partly filled 4f shell has several states in r²SCAN, and a calculation can end in one that is up to 0.1 eV per atom above the lowest.", "Beside the open 4f shell of trivalent Ce, Eu or Yb, the gap in r²SCAN usually opens at the 4f levels, and was 4 to 8 times too narrow in our tests on five oxides.", "r²SCAN can choose the wrong magnetic order, or give one to a crystal that really has none."], "caution": "The crystal's structure or ground state is in some doubt; see the notes after the results.", "structure": {"cell": {"a": 4.229, "c": 9.557}, "sites": [["La", "1a", 0, 0, 0], ["Ce", "1b", 0.5, 0.5, 0.2368], ["Mn", "2c", 0.5, 0, 0.6168], ["Sb", "1a", 0, 0, 0.4375], ["Sb", "1b", 0.5, 0.5, 0.7965], ["O", "2c", 0.5, 0, 0.1206]], "relaxed_in": "r²SCAN", "starting_structure": "a calculated one from the Open Quantum Materials Database"}, "values": {"sites": {"Sb1": {"isomer_shift_mm_per_s": 1.28, "quadrupole_coupling_mm_per_s": 1.42, "Vzz_1e21_V_per_m2": -3.24, "asymmetry": 0.05, "Vzz_axis": "along c", "contact_hyperfine_field_T": null}, "Sb2": {"isomer_shift_mm_per_s": 1.34, "quadrupole_coupling_mm_per_s": 1.2, "Vzz_1e21_V_per_m2": -2.73, "asymmetry": 0.01, "Vzz_axis": "along c", "contact_hyperfine_field_T": null}}, "mean_isomer_shift_mm_per_s": 1.31}, "ground_state": {"method": "r²SCAN", "program": "dft", "energy_above_hull_meV_per_atom": 0, "magnetic_order": "ferrimagnetic", "kind_of_order_is_decided_in_this_method": false}, "notes_on_the_results": {"notes": ["At Sb1 the calculation gives a contact hyperfine field of −1.5 T, counted as positive along the crystal's net spin moment.", "At Sb2 the calculation gives a contact hyperfine field of −0.2 T, counted as positive along the crystal's net spin moment.", "By Löwdin's projections, Sb1's valence shell holds 1.66 s and 4.25 p electrons, of which the p orbital along the axis of Vzz holds 1.43 electrons, and the two across it 1.41 each on average; Sb2's valence shell holds 1.65 s and 4.26 p electrons, of which the p orbital along the axis of Vzz holds 1.43 electrons, and the two across it 1.41 each on average. These counts move charge from anions to cations, so they compare only between sites with like neighbours, and to about 0.03 electron. In our tests an imbalance of under 0.2 electron followed the gradient poorly. In a few test crystals an s electron was worth about −19 mm/s of shift, and a p electron +1.", "The remaining notes are on the crystal's structure and ground state.", "The magnetic order is undecided, since most of the net moment is that of Ce spins, alone or in chains or layers, on which the other spins' couplings largely cancel, and no order was obtained that differs only in that these alternate.", "In its magnetic order, a distortion shifts atoms by up to 0.01 Å, which is averaged out in the structure that is given."]}, "run_times": {"this_property": ["r²SCAN single point with electric field gradients (8 atoms, 252 k-points, spin-polarised): 3.0 min on 4 vCPUs (Intel Xeon).", "r²SCAN single point (8 atoms, 252 k-points, spin-polarised): 2.9 min on 4 vCPUs (Intel Xeon).", "Together these used 24 vCPU-minutes."]}}